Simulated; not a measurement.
{"formula": "Rb4As3", "space_group": "Cmcm", "property": "refractive index and optical absorption", "method": {"name": "r²SCAN+rVV10 by independent particles, moved to HSE06's gap, without excitons, local fields, phonons or spin–orbit coupling", "program": "dft", "known_error": "We have no test on magnets, and in our tests on 54 other crystals with direct gaps over 1.2 eV, it missed the refractive index measured below the gap by 3% on average."}, "notes": ["The onsets share the error of HSE06's gap. We have no test on such magnets, and in our tests on 44 magnetic insulators of 3d metals HSE06 missed the measured gap by 0.7 eV on average.", "The remaining notes are on the crystal's structure and ground state.", "r²SCAN+rVV10 can choose the wrong magnetic order, or give one to a crystal that really has none."], "caution": "Some of these results are doubtful; see the notes after them.", "values": {"refractive_index_at_long_wavelengths": 2.77, "electronic_permittivity": 7.66, "refractive_index_at_589_nm": 2.15, "refractive_index_at_589_nm_by_polarisation": {"along a": 1.86, "along b": 2.65, "along c": 1.86}, "birefringence_at_long_wavelengths": 0.716, "birefringence_at_589_nm": 0.799, "abbe_number": null, "onset_of_direct_absorption_at_1_per_μm_eV": 0.87, "onset_above_band_gap_eV": 0.15, "onset_of_direct_absorption_at_10_per_μm_eV": 0.91, "direct_absorption_at_589_nm_per_μm": 3.2, "efficiency_of_an_ideal_solar_cell_0.5_μm_thick_by_direct_absorption_percent": 20.7}, "structure": {"cell": {"a": 5.354, "b": 11.934, "c": 15.765}, "sites": [["Rb", "4a", 0, 0, 0], ["Rb", "4c", 0, 0.0241, 0.25], ["Rb", "8f", 0, 0.3096, 0.1096], ["As", "4c", 0, 0.7226, 0.25], ["As", "8f", 0, 0.3835, 0.6196]], "relaxed_in": "r²SCAN+rVV10", "starting_structure": "a calculated one, made by putting other elements into a structure from the Materials Project or the Crystallography Open Database and relaxing it with the learned potential PET-OMat"}, "ground_state": {"method": "r²SCAN+rVV10", "program": "dft", "energy_above_hull_meV_per_atom": 3, "magnetic_order": "antiferromagnetic"}, "notes_on_the_results": {"notes": ["Every transition is moved up by 0.40 eV, which makes the least direct gap 0.71 eV, as in HSE06. That is also its band gap.", "The transition across r²SCAN+rVV10's least direct gap is forbidden or nearly so: its Kane energy 2|p|²/m is under 0.01 eV. The first transition at that point whose mean Kane energy is 1 eV or more lies 2.92 eV higher.", "The polarisations' onsets lie close together: their spread, from where one reaches 1 per μm to where all do, is 0.04 eV.", "Up to 8 eV, the mean ε₂, smoothed by 0.1 eV, has peaks of 8.8 at 1.0 eV, 3.8 at 1.8 eV, 5.5 at 2.9 eV and 6.7 at 4.8 eV.", "Light of 589 nm lies above the direct gap, so the index there is the real part of a complex one, which we haven't tested and which can change fast with the wavelength. The mean index rises by 0.6019 from 656 to 486 nm, for an Abbe number of 1.9, which doesn't count, since the crystal absorbs at or near those wavelengths.", "Sunlight (AM1.5G) offers 60.1 mA/cm² above the band gap of 0.71 eV, of which a film 500 nm thick on a mirror, with no reflection at its front, absorbs 52.2. With only the radiative loss of a perfect absorber with that gap, a film's efficiency would be 20.7%. That is as uncertain as the absorption near the edge.", "The shift exceeds the gap that it corrects, so the strength of the absorption near the edge is uncertain. Where that absorption is strong, the index is uncertain too, even at long wavelengths. In a magnet one shift for all transitions is crude, and those within an ion's own shell, which colour many such crystals, are missing. Local fields, which are strong in a molecule or a molecular ion, would lower the index most along its bonds, and can halve the birefringence.", "The remaining notes are on the crystal's structure and ground state.", "In r²SCAN+rVV10, a gap as narrow as this crystal's is often half the real one, or less."]}, "run_times": {"this_property": ["HSE06 single point with band energies (28 atoms, 6 k-points, bands at 8 k-points, spin-polarised): 95 s on 32 vCPUs (AMD EPYC).", "r²SCAN+rVV10 single point with independent-particle optics (28 atoms, 40 k-points, 332 bands, k·p interpolation between the k-points, spin-polarised): 6.2 min on 16 vCPUs (Intel Xeon).", "r²SCAN+rVV10 single point with independent-particle optics (28 atoms, 40 k-points, 1 k-point for the optics, 38 empty bands, spin-polarised): 71 s on 16 vCPUs (AMD EPYC).", "Together these used 2.8 vCPU-hours."]}}